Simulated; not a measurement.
{"formula": "ZnWN2", "space_group": "P6_3/mmc", "property": "point defect", "of": {"defect": "Nb on W's site"}, "method": {"name": "r²SCAN supercell at one k-point, searched from several starting structures in PBEsol, relaxed in VASP, given its energies by single points in our DFT code, corrected for its size, and set against HSE06's band edges", "program": "VASP 6.6.1 for the supercells' structures, with our DFT code for their energies, our DFT code for the band edges and the permittivity, and pydefect 0.10.1 for the correction", "known_error": "Twenty-four acceptors' levels were 0.26 eV from measured ones on average, and mostly too deep; formation energies were 0.5 eV off for Schottky and Frenkel pairs, nearly all in halides, and a like calculation of neutral oxygen vacancies was 0.8 eV off. All those tests but the oxygen vacancies' had VASP's energies for the supercells, and not our DFT code's. The cells weren't relaxed again in our DFT code, which would usually change the energies only slightly."}, "notes": ["Charges from +1 to −1 were calculated, in a supercell of 96 atoms whose images lie 10.1 Å apart. There, at one mean-value k-point, away from Γ, VASP relaxed nine defect structures with PBEsol, and then, with r²SCAN, the best at each charge that the defect held. A relaxation stops, often at its first step in the second functional, once it is predicted to gain under 4 meV more in the first or 8 meV in the second, and that gain is counted. One that runs out of steps may have up to 50 meV left. The size correction (after Kumagai and Oba) uses a static permittivity of 18 to 36 by axis.", "Where Nb has a partly filled d or f shell, its levels are less sure, since r²SCAN misplaces such a shell.", "Each charge's spin was chosen at a k-point that splits degenerate levels, and in PBEsol unless another came close there, so a higher one may be the true one. Only the nearest neighbours are listed, so longer bonds may be left out."], "caution": "Some of these results are doubtful; see the notes after them.", "values": {"host_band_gap_eV": 0.96, "stable_charges": [0, -1], "transition_levels": [{"charges": "0/-1", "above_valence_band_eV": 0.01, "below_conduction_band_eV": 0.95, "kind": "shallow acceptor"}], "formation_energy_with_fermi_level_at_valence_band_top_eV": {"0": 0.38, "-1": 0.39}, "formation_energy_with_fermi_level_in_mid_gap_eV": -0.09, "growth_for_these_energies": {"chemical_potentials_from_elements_at_0_K_eV": {"Nb": -1.89, "W": -0.23}, "in_equilibrium_with": ["the phases into which the crystal would decompose, in its place", "elemental Zn", "solid W₂N₃ from the Materials Project", "solid Zn₃WN₄ from the Materials Project", "solid Nb₅N₆ from the Materials Project"]}}, "structure": {"cell": {"a": 2.904, "c": 10.768}, "sites": [["Zn", "2a", 0, 0, 0], ["W", "2c", "1/3", "2/3", 0.25], ["N", "4f", "1/3", "2/3", 0.6294]], "relaxed_in": "r²SCAN", "starting_structure": "a calculated one from the Open Quantum Materials Database"}, "ground_state": {"method": "r²SCAN", "program": "our DFT code", "energy_above_hull_meV_per_atom": 35, "magnetic_order": "none"}, "notes_on_the_results": {"notes": ["Aligned by the mean electrostatic potential, HSE06's valence-band top lies 0.26 eV below r²SCAN's, and its conduction-band bottom 0.21 eV above r²SCAN's, whose gap is 0.48 eV with the supercell's settings. These values leave out spin–orbit coupling, which hardly changes the ground state's gap. Unless it is said below, a deep level stays put while those edges move, so its depth changes by that edge's shift.", "The formation energies and levels are from single points in our DFT code with r²SCAN, at the same k-point, on the structures that VASP relaxed: the perfect cell's and the defect's at a charge of −1. The elements' energies are our DFT code's too, as the chemical potentials are. The structures, the spins, the orbitals that decide which states count and the band masses are VASP's. So are r²SCAN's own gap and band edges above.", "The level (0/−1) is shallow: no deeper state of its hole was found by a search that began in PBEsol, and a hydrogen-like model with a calculated band mass of 0.62 free-electron masses binds it by roughly 0.01 eV.", "At a charge of −1, it has 6 N at 2.18 Å, where W had 6 N at 2.12 Å.", "By these energies the crystal can't form from N₂ at 1000 K and 1 bar (−1.03 eV for N), so, of the growths that its competing phases allow, the one that needs the least of that gas is taken, whether or not it is the best. These energies put the crystal 35 meV per atom above its competing phases of other formulas, so it is taken as level with them, which narrows the chemical potentials' range or fixes them.", "With the Fermi level less than 0.57 eV below the conduction-band bottom its energy is below zero, so it would form until it had pushed the Fermi level back.", "The remaining notes are on the crystal's structure and ground state.", "Another structure of this formula, one built by analogy with a form of ZnMoN₂, in space group P6_3mc, lies 24 meV per atom below the crystal.", "In r²SCAN, a gap as narrow as this crystal's is often half the real one, or less."]}, "run_times": {"this_property": ["Our DFT code, r²SCAN single point, 3 runs: from 8 s (8 atoms, 192 k-points) to 70 s (96 atoms, 1 k-point) on 4 vCPUs (Intel Xeon), summing to 99 s.", "Our DFT code, HSE06 single point with band energies (8 atoms, 243 k-points, bands at 2 k-points): 37 s on 16 vCPUs (AMD EPYC).", "Our DFT code, HSE06 single point (8 atoms, 243 k-points): 33 s on 16 vCPUs (Intel Xeon).", "Our DFT code, r²SCAN single point with band energies (8 atoms, 300 k-points, bands at 4 k-points): 6 s on 4 vCPUs (AMD EPYC).", "Our DFT code, r²SCAN DFPT Γ-point phonons, permittivity and Born charges with their ground state (8 atoms, 243 k-points, further k-points of its own for the field's response): 15 s on 16 vCPUs (AMD EPYC).", "pydefect, finite-size charge corrections, 8 runs: 2 to 3 s each on 4 vCPUs, summing to 17 s.", "Its runs, timed or not, include those on the perfect crystal, and any on an element, but not those behind its hull of competing phases."]}}